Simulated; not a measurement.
{"formula": "Pt8Ga2Ge", "space_group": "C2/m", "property": "optical response and colour of a metal", "method": {"name": "r²SCAN", "program": "dft", "known_error": "In our tests on 21 metals, its reflectance near 633 nm missed the measured one by 4 percentage points in the median, but by 19 to 28 in copper, TiN and AuAl₂, and in an earlier test by 38 in VN."}, "notes": ["The spectrum is that of independent particles, without local fields or spin–orbit coupling. The free electrons' damping isn't calculated, but taken as 0.1 eV. The transitions between bands are smeared by 0.1 eV, and their lifetimes, which would smooth peaks and dips, are left out.", "A reflectance is a flat surface's at normal incidence, and the colour is that of its mirror reflection in daylight. They and ε are means over polarisations. The film is free-standing and has that mean ε, and the sunlight is AM1.5G. The sphere is far smaller than the wavelength, and a value for a range is a mean over photon energy.", "The lowest plasmon is taken as the first energy at which ε₁ rises through zero with an ε₂ under 2, or under 5 if that zero is sharp. The strongest peak of energy loss can lie far higher. Over 8 eV ε₁ often grazes zero, so the plasmon can be many eV wide, and another zero could have counted. Its energy hasn't been tested against measurement."], "structure": {"cell": {"a": 16.227, "b": 3.965, "c": 5.538, "beta": 105.86}, "sites": [["Pt", "4i", 0.1063, 0, 0.4208], ["Pt", "4i", 0.1482, 0, 0.964], ["Pt", "4i", 0.2822, 0, 0.6955], ["Pt", "4i", 0.477, 0, 0.2518], ["Ga", "4i", 0.3182, 0, 0.2758], ["Ge", "2a", 0, 0, 0]], "relaxed_in": "r²SCAN", "starting_structure": "a calculated one from the Alexandria database"}, "values": {"unscreened_plasma_energy_of_free_electrons_eV": 3.64, "least_unscreened_plasma_energy_over_polarisations_eV": 2.9, "polarisation_of_plasmon_and_onset": "in the direction in which the crystal conducts best", "lowest_plasmon_eV": 20.14, "interband_onset_eV": null, "reflectance_percent": {"450 nm": 53, "550 nm": 56, "633 nm": 59, "650 nm": 59}, "permittivity_at_633_nm": {"ε1": -3.9, "ε2": 22}, "interband_ε2": {"0.5 eV": 81, "0.75 eV": 55, "1 eV": 47, "1.25 eV": 37, "1.5 eV": 28, "2 eV": 21, "3 eV": 13, "5 eV": 7.7}, "plasmonic_quality_−ε1/ε2_at_633_nm": 0.18, "colour_CIELAB": {"L*": 80, "a*": 1, "b*": 3, "C*": 4}, "sunlight_absorbed_by_an_opaque_piece_percent": 39, "daylight_through_a_10_nm_film_percent": 22, "width_of_hyperbolic_range_eV": 0.0, "absorption_of_a_small_sphere_in_water_um2_per_um3": {"400 to 700 nm": 15, "700 to 1350 nm": 4.5}, "mean_interband_ε2_from_800_to_2500_nm": 47}, "ground_state": {"method": "r²SCAN", "program": "dft", "energy_above_hull_meV_per_atom": 72, "magnetic_order": "none"}, "notes_on_the_results": {"notes": ["The free electrons' plasma energy is 3.64 eV (4.1 along b, 3.9 at 12° from c and 2.9 at 28° from a). The plasmon is given for light polarised in the direction in which the crystal conducts best. That polarisation's ε₁ first rises through zero at 3.07 eV, but with an ε₂ of 12 that is too damped to count as a plasmon. The lowest zero that is sharp, or has little loss, is the plasmon at 20.14 eV.", "For light polarised in the direction in which the crystal conducts best, the ε₂ of the transitions between bands is already over 1 at 0.3 eV, the lowest energy that is looked at, so no onset is given. A clear window, in which it stays under 1 just above the plasmon, is looked for only where the plasmon lies under 5 eV.", "At 633 nm, depending on the polarisation, the reflectance runs from 56 to 64%, a contrast of 7 points by the unrounded values.", "The absorption of a small sphere of it in water has no strong, clear peak between 0.5 and 5 eV, but rises to 57 μm² per μm³ by 5 eV. The sphere's plasmon needs ε₁ near −3.5 and a small ε₂.", "From 4.76 eV to 8 eV, the highest that is looked at, ε₁ is negative for one polarisation and positive for another, and that is the widest of several such stretches. But to count as hyperbolic it has to be larger in size than ε₂ in both, and no such range is 0.05 eV wide. Within that stretch it comes nearest at 5.57 eV, where ε is −0.84 + 8.0i along b and 0.75 + 7.0i at 42° from a."]}, "run_times": {"this_property": ["r²SCAN single point with independent-particle optics (11 atoms, 405 k-points, 185 bands, k·p interpolation between the k-points): 72 s on 16 vCPUs (Intel Xeon)."]}}